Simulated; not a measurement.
{"formula": "Fe3Co3Ge2", "space_group": "Pmmm", "property": "optical response and colour of a metal", "method": {"name": "r²SCAN", "program": "dft", "known_error": "In our tests on 21 metals, its reflectance near 633 nm missed the measured one by 4 percentage points in the median, but by 19 to 28 in copper, TiN and AuAl₂, and in an earlier test by 38 in VN."}, "notes": ["The spectrum is that of independent particles, without local fields or spin–orbit coupling. The free electrons' damping isn't calculated, but taken as 0.1 eV. The transitions between bands are smeared by 0.1 eV, and their lifetimes, which would smooth peaks and dips, are left out.", "A reflectance is a flat surface's at normal incidence, and the colour is that of its mirror reflection in daylight. They and ε are means over polarisations. The film is free-standing and has that mean ε, and the sunlight is AM1.5G. The sphere is far smaller than the wavelength, and a value for a range is a mean over photon energy.", "These are the figures of the magnetic order that is given, and can change much with that order. The plasma energy and colour can be far off if the moments are false.", "The lowest plasmon is taken as the first energy at which ε₁ rises through zero with an ε₂ under 2, or under 5 if that zero is sharp. The strongest peak of energy loss can lie far higher. Over 8 eV ε₁ often grazes zero, so the plasmon can be many eV wide, and another zero could have counted. Its energy hasn't been tested against measurement.", "The remaining notes are on the crystal's structure and ground state.", "r²SCAN puts the magnetic metals Cr, Fe and Co too low in energy beside many of their compounds, so one that has been made can seem unstable, most of all where that element is among its competing phases.", "r²SCAN can give a metal moments that are too large, or that the real one lacks, and can choose the wrong order."], "values": {"unscreened_plasma_energy_of_free_electrons_eV": 4.37, "least_unscreened_plasma_energy_over_polarisations_eV": 3.94, "polarisation_of_plasmon_and_onset": "along b", "lowest_plasmon_eV": 19.88, "interband_onset_eV": null, "reflectance_percent": {"450 nm": 52, "550 nm": 56, "633 nm": 58, "650 nm": 58}, "permittivity_at_633_nm": {"ε1": -1.3, "ε2": 25}, "interband_ε2": {"0.5 eV": 52, "0.75 eV": 47, "1 eV": 33, "1.25 eV": 25, "1.5 eV": 27, "2 eV": 24, "3 eV": 14, "5 eV": 8.9}, "plasmonic_quality_−ε1/ε2_at_633_nm": 0.05, "colour_CIELAB": {"L*": 79, "a*": 1, "b*": 3, "C*": 4}, "sunlight_absorbed_by_an_opaque_piece_percent": 42, "daylight_through_a_10_nm_film_percent": 21, "width_of_hyperbolic_range_eV": 0.0, "absorption_of_a_small_sphere_in_water_um2_per_um3": {"400 to 700 nm": 14, "700 to 1350 nm": 4.9}, "mean_interband_ε2_from_800_to_2500_nm": 36}, "structure": {"cell": {"a": 3.969, "b": 3.965, "c": 5.902}, "sites": [["Fe", "1a", 0, 0, 0], ["Fe", "2s", 0.5, 0, 0.2497], ["Co", "1c", 0, 0, 0.5], ["Co", "1f", 0.5, 0.5, 0], ["Co", "1h", 0.5, 0.5, 0.5], ["Ge", "2r", 0, 0.5, 0.2511]], "relaxed_in": "r²SCAN", "starting_structure": "a calculated one from the Alexandria database"}, "ground_state": {"method": "r²SCAN", "program": "dft", "energy_above_hull_meV_per_atom": 70, "magnetic_order": "ferromagnetic"}, "notes_on_the_results": {"notes": ["The free electrons' plasma energy is 4.37 eV (4.5 along a, 4.6 along b and 3.9 along c). The plasmon is given for light polarised along b, where the crystal conducts best. That polarisation's ε₁ first rises through zero at 1.10 eV, but with an ε₂ of 22 that is too damped to count as a plasmon. The lowest zero that is sharp, or has little loss, is the plasmon at 19.88 eV.", "Up to 8 eV, the mean ε₂ of the transitions between bands has a local peak of 54 at 0.6 eV. For light polarised along b, the ε₂ of the transitions between bands is already over 1 at 0.3 eV, the lowest energy that is looked at, so no onset is given. A clear window, in which it stays under 1 just above the plasmon, is looked for only where the plasmon lies under 5 eV.", "At 633 nm, depending on the polarisation, it reflects 55% along a, 61% along b and 57% along c, a contrast of 6 points.", "The absorption of a small sphere of it in water has no strong, clear peak between 0.5 and 5 eV, but rises to 44 μm² per μm³ by 5 eV. The sphere's plasmon needs ε₁ near −3.5 and a small ε₂.", "From 3.91 eV to 4.59 eV, ε₁ is negative for one polarisation and positive for another, and that is the widest of several such stretches. But to count as hyperbolic it has to be larger in size than ε₂ in both, and no such range is 0.05 eV wide. Within that stretch it comes nearest at 4.15 eV, where ε is −0.72 + 10i along a, 0.65 + 8.9i along b and 0.06 + 7.6i along c."]}, "run_times": {"this_property": ["r²SCAN single point with independent-particle optics (8 atoms, 972 k-points, 61 empty bands, spin-polarised): 28 min on 16 vCPUs (AMD EPYC)."]}}